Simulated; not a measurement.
{"formula": "Cs2AcNp3O12", "space_group": "C2/m", "property": "Bader charges", "method": {"name": "r²SCAN+U (U = 1 eV on Np), with Bader's analysis of the density", "program": "our DFT code", "known_error": "In our tests on over 100 crystals, our DFT code's and VASP's mean charges of an element differed by 0.01 e in the median, and by about 0.3 e at most, in perchlorates, where our DFT code's match a calculation with all the electrons."}, "notes": ["Sites are numbered by element in the order of the structure's list, and are given only where an element's atoms differ by 0.05 e or more.", "A Bader charge is not an oxidation state: in a salt it's usually smaller, and in an alloy it also counts how the atoms share the space.", "Our own script averages the atoms' charges, and gives any maximum of the density on a bond between two like atoms of a non-metal or metalloid to those atoms.", "The values leave out spin–orbit coupling.", "The remaining notes are on the crystal's structure and ground state.", "The ground state's moments on neptunium are the spins alone, without the orbital moments that spin–orbit coupling brings. The real moments on neptunium, and their order, may be quite different, or they may vanish.", "With spin–orbit coupling a gap in r²SCAN+U is usually too narrow, so it needn't be nearer the real one than the gap without.", "r²SCAN+U can choose the wrong magnetic order, or give one to a crystal that really has none.", "With a U, an order of the f orbitals can distort a crystal far more than it really does."], "caution": "The crystal's structure or ground state is in some doubt; see the notes after the results.", "values": {"mean_charges_e": {"Cs": 0.9, "Ac": 2.36, "Np": 2.88, "O": -1.07}, "charges_of_unlike_sites_e": {"Np1": 2.96, "Np2": 2.84, "O1": -0.9, "O2": -1.11, "O3": -1.16, "O4": -1.04}, "mean_basin_volumes_Å3": {"Cs": 36.3, "Ac": 21.5, "Np": 14.1, "O": 15.6}}, "structure": {"cell": {"a": 12.815, "b": 8.018, "c": 7.229, "beta": 119.44}, "sites": [["Cs", "4i", 0.3907, 0, 0.6311], ["Ac", "2a", 0, 0, 0], ["Np", "2c", 0, 0, 0.5], ["Np", "4e", 0.25, 0.25, 0], ["O", "4i", 0.1343, 0, 0.477], ["O", "4i", 0.3111, 0, 0.0164], ["O", "8j", 0.0656, 0.1758, 0.7532], ["O", "8j", 0.1907, 0.1931, 0.1832]], "relaxed_in": "r²SCAN+U (U = 1 eV on Np)", "starting_structure": "a calculated one from the Alexandria database"}, "ground_state": {"method": "r²SCAN+U", "program": "our DFT code", "energy_above_hull_meV_per_atom": 0, "magnetic_order": "antiferromagnetic"}, "notes_on_the_results": {"notes": ["The remaining notes are on the crystal's structure and ground state.", "The crystal's relaxation moved far from the starting structure.", "The crystal's relaxation began in space group R-3m with 18 atoms in the primitive cell, and didn't keep that symmetry."]}, "run_times": {"this_property": ["Our DFT code, r²SCAN+U single point with Bader charges (18 atoms, 5×5×5 k-mesh, spin-polarised): 76 s on 16 vCPUs (AMD EPYC)."]}}